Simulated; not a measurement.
{"conductor": "Cu (fcc)", "grain_boundary": "asymmetric 35.4° boundary (1 -4 1)/(-11 -4 5) (Σ27)", "guest": "C", "series": ["One C atom in each repeat of the asymmetric 35.4° boundary (1 -4 1)/(-11 -4 5) (Σ27) of Cu (fcc)"], "method_of_the_energies": "Plane-wave PAW DFT in our DFT code, at 0 K, without vibrations or spin–orbit coupling. The periodic cell has 230 atoms, and two boundaries about 16 Å apart, which an inversion makes alike. r²SCAN relaxed its atoms (to 0.015 eV/Å, on a coarser mesh, and without the program's test for saddles) and its third vector. The energies are single points on a mesh of 24 k-points in the whole zone, in a single layer along the normal, with a Gaussian smearing of 0.15 eV extrapolated to none, and with the search for lower electronic states on. Those in PBEsol and RPBE are on r²SCAN's structures, scaled evenly to each method's own bulk volume. The plane waves fade out smoothly around 540 eV in r²SCAN, 510 eV in PBEsol and 510 eV in RPBE. The segregation energy is the cost of moving the guest to the boundary from the perfect crystal, so a negative one favours the boundary. In the perfect crystal the guest has the lowest of 2 forms that r²SCAN relaxed, in holes that a learned potential proposed or in an atom's place. That cell is fixed, and has 144 sites and 78 k-points. Any of the host's atoms that are gained or lost count at the bulk's energy. The clean boundary has the same cutoffs and k-points.", "method_of_the_resistance": "Landauer transmission at zero bias between two semi-infinite perfect crystals, from plane-wave PAW DFT in our DFT code, in r²SCAN, PBEsol and LAK (the meta-GGA of Lebeda, Aschebrock and Kümmel), all on one structure. The junction's potential comes from a slab of 332 atoms, with about 15 Å or more of each crystal, k-points that span 38 Å or more, a Gaussian smearing of 0.1 eV and no search for lower electronic states. Each crystal's potential comes from a bulk run of its own. The plane waves fade out smoothly around 540 eV in r²SCAN, 510 eV in PBEsol and 570 eV in LAK. The conductance per area, G, is averaged over the electrons' energies at 300 K, with the atoms at rest, and is summed over 72 inequivalent k-points in r²SCAN, on a fixed mesh of 14×10. With G₁ and G₂ the perfect crystals' ballistic conductances, the specific resistance is 1/G − (1/G₁ + 1/G₂)/2, a formula that takes the arriving electrons' directions to be randomised. 1 fΩ m² is 10⁻¹⁵ Ω m². The junction is one boundary of the periodic cell, cut midway to the next on each side, and not relaxed again. The program's second, refined self-consistent run was left out.", "structure_found_by": "The clean boundary is the lowest that r²SCAN relaxed after a search on learned potentials. The learned potential PET-MAD relaxed one C atom in each of 158 of the boundary's holes, which gave 65 unlike sites that lie within 4 Å of its plane and beside a disturbed atom. This series takes that potential's three lowest, and others spread evenly over its ranks. This one was number 2 from the lowest, and r²SCAN relaxed it, with no annealing. The guests repeat with the cell.", "tests": "For three lone O and C atoms at such boundaries in Ru and Cu, finer meshes at the boundary changed the segregation energy by at most 0.025 eV (2.5%). A finer sum over k-points, with 15 Å of each crystal in place of 11, changed the added resistance by at most 3% of itself. Thicker grains weren't tested with a guest. Without one, grains about 1.7 times as thick changed the resistance by 7% in MoSi2, by 4% in Cu and by under 2% in seven other conductors. On 15 ordered grain boundaries in 11 conductors, 25 Å of each crystal in the slab changed the resistance by at most 0.5%. As a second code, SIESTA with TBtrans repeated 21 of our smaller general boundaries and faults in PBEsol, on the same structures and by the same formula. Of those, 9 had guests, and all were drawn at random. Our DFT code's whole resistance differed from SIESTA's by a median 0.9%, and by at most 19%.", "lab_check": "We found no usable measurement of what a known amount of an impurity adds to a boundary's resistance. On elemental metals' clean boundaries this method missed its lab check, as in earlier studies, since real polycrystals resisted up to several times as much. These energies haven't been compared with measurements.", "geometry": {"chosen": "At random, from the boundaries with unlike planes on the two sides that fit a small periodic cell, are turned by over 15° and lie over 10° from a symmetric one, leaving out those near Σ3 to Σ11. It stands for a general boundary, but isn't a draw from a real film's.", "lower grain": {"plane": "(1 -4 1)", "along_x": "[1 0 -1]"}, "upper grain": {"plane": "(-11 -4 5)", "along_x": "[1 -4 -1]"}, "disorientation_deg": 35.4, "that_smallest_equivalent_rotation's_axis_from_the_boundary's_normal_deg": 18, "sigma": 27, "largest_strain_of_either_grain_in_the_plane_percent": 0.0, "r²SCAN_lattice_constants_A": [3.576, 3.576, 3.576]}, "guests_per_nm2": 1.23, "segregation_energy_eV": {"r²SCAN": -0.96, "PBEsol": -0.97, "RPBE": -0.69}, "resistance": {"r²SCAN": {"specific_resistance_fOhm_m2": 0.304, "conductance_per_fOhm_m2": 0.8416, "perfect_crystal's_ballistic_conductance_per_fOhm_m2": 1.13, "percent_of_channels_reflected": 25.6, "percent_that_must_reflect_for_want_of_a_channel_at_the_same_wavevector_of_this_cell": 3.0, "change_in_the_resistance_on_every_other_k_point_percent": -0.6}, "PBEsol": {"specific_resistance_fOhm_m2": 0.3, "conductance_per_fOhm_m2": 0.8459, "perfect_crystal's_ballistic_conductance_per_fOhm_m2": 1.13, "percent_of_channels_reflected": 25.4, "percent_that_must_reflect_for_want_of_a_channel_at_the_same_wavevector_of_this_cell": 3.0, "change_in_the_resistance_on_every_other_k_point_percent": -0.7}, "LAK": {"specific_resistance_fOhm_m2": 0.314, "conductance_per_fOhm_m2": 0.8332, "perfect_crystal's_ballistic_conductance_per_fOhm_m2": 1.13, "percent_of_channels_reflected": 26.2, "percent_that_must_reflect_for_want_of_a_channel_at_the_same_wavevector_of_this_cell": 3.0, "change_in_the_resistance_on_every_other_k_point_percent": -0.6}}, "its_range_across_methods_as_percent_of_their_mean": 4.6, "resistivity_that_one_such_boundary_across_a_line_every_10_nm_would_add_uOhm_cm": {"r²SCAN": 3.04, "PBEsol": 3.0, "LAK": 3.14}, "the_clean_boundary": {"r²SCAN_energy_J_m2": 1.03, "specific_resistance_fOhm_m2": {"r²SCAN": 0.167, "PBEsol": 0.168, "LAK": 0.171}}, "added_resistance": {"fOhm_m2": {"r²SCAN": 0.137, "PBEsol": 0.132, "LAK": 0.143}, "as_percent_of_the_clean": {"r²SCAN": 81.9, "PBEsol": 78.9, "LAK": 83.5}, "agreement": "Every method has the resistance rise.", "fOhm_m2_on_every_other_k_point": {"r²SCAN": 0.136, "PBEsol": 0.132, "LAK": 0.142}}, "the_boundary": {"about": "In r²SCAN, against the perfect crystal with as many atoms. An atom is disturbed if its dozen or so nearest neighbours lie, as a root mean square, over 0.25 Å from their places on either side. Those counts, the distances and the holes are of the host's atoms alone. A guest's neighbours reach to 1.25 times its shortest bond to another element, allowing for the atoms' sizes.", "guests": [{"height_over_the_boundary's_plane_A": -1.1, "neighbours_A": [["Cu", 1.98], ["Cu", 1.98], ["Cu", 1.99], ["Cu", 2.02], ["Cu", 2.05], ["Cu", 2.09], ["Cu", 2.26]], "Voronoi_volume_A3": 8.0, "Bader_charge_e": -1.0}], "the_guest_in_the_bulk": {"sort": "an added atom", "neighbours_A": [["Cu", 1.9], ["Cu", 1.91], ["Cu", 1.91], ["Cu", 1.91], ["Cu", 1.91], ["Cu", 1.91]], "Voronoi_volume_A3": 6.9, "Bader_charge_e": -1.01}, "farthest_that_a_host_atom_moved_A": 0.23, "with_the_guests": {"repeat's_area_A2": 81.4, "excess_volume_A3_per_A2": 0.33, "disturbed_atoms_per_nm2": 44.2, "thickness_of_their_layer_A": 5.5, "change_in_pairs_within_3.05_A_per_nm2": {"Cu–Cu": -13.5}, "shortest_distances_A": {"Cu–Cu": {"here": 2.31, "in_the_bulk": 2.53}}, "roomiest_hole's_distance_to_its_atoms_A": {"here": 2.01, "in_the_bulk": 1.79}}, "clean": {"repeat's_area_A2": 81.4, "excess_volume_A3_per_A2": 0.3, "disturbed_atoms_per_nm2": 46.7, "thickness_of_their_layer_A": 6.3, "change_in_pairs_within_3.05_A_per_nm2": {"Cu–Cu": -11.1}, "shortest_distances_A": {"Cu–Cu": {"here": 2.29, "in_the_bulk": 2.53}}, "roomiest_hole's_distance_to_its_atoms_A": {"here": 1.98, "in_the_bulk": 1.79}}}, "structure": {"repeat_in_the_plane_A": [[7.5851, 0.0, 0.0], [2.5284, 10.727, 0.0]], "lower_crystal": {"fills_the_heights_below_A": -0.211, "vectors_A": [[-2.5284, 0.0, 0.0], [0.0, -10.727, 0.0], [1.2642, -4.1716, 0.4214]], "atoms_A": [["Cu", 3.793, 10.727, 0.0]]}, "atoms_between_A": [["Cu", 1.271, -0.005, -0.008], ["Cu", 3.793, 0.0, 0.0], ["Cu", 6.315, 0.005, 0.008], ["Cu", 2.525, 6.56, 0.426], ["Cu", 7.565, 6.57, 0.436], ["Cu", 5.052, 6.567, 0.438], ["Cu", 3.804, 2.359, 0.813], ["Cu", 1.293, 2.367, 0.815], ["Cu", 6.337, 2.377, 0.831], ["Cu", 5.037, 8.945, 1.295], ["Cu", 2.503, 8.94, 1.3], ["Cu", 7.57, 8.964, 1.324], ["Cu", 3.798, 4.746, 1.649], ["Cu", 1.274, 4.755, 1.65], ["Cu", 6.325, 4.771, 1.667], ["Cu", 7.62, 0.571, 2.08], ["Cu", 5.056, 0.584, 2.11], ["Cu", 2.547, 0.572, 2.128], ["Cu", 8.81, 7.145, 2.488], ["Cu", 3.79, 7.13, 2.529], ["Cu", 6.307, 7.185, 2.573], ["Cu", 7.634, 3.005, 2.901], ["Cu", 5.03, 2.98, 2.929], ["Cu", 2.569, 2.92, 2.96], ["Cu", 3.751, 9.514, 3.41], ["Cu", 6.289, 9.536, 3.452], ["Cu", 8.816, 9.562, 3.536], ["Cu", 2.522, 5.242, 3.73], ["Cu", 5.073, 5.378, 3.731], ["Cu", 7.595, 5.396, 3.777], ["Cu", 6.408, 1.245, 4.052], ["Cu", 1.31, 1.186, 4.229], ["Cu", 3.874, 1.137, 4.286], ["Cu", 2.441, 7.596, 4.498], ["Cu", 5.056, 7.769, 4.743], ["Cu", 7.534, 7.724, 4.754], ["Cu", 6.285, 3.666, 4.914], ["Cu", 1.237, 3.498, 5.05], ["Cu", 3.768, 3.444, 5.25], ["Cu", 4.901, 10.109, 5.499], ["C", 8.978, 8.807, 5.658], ["Cu", 3.816, 5.933, 5.66], ["Cu", 9.946, 10.528, 5.789], ["Cu", 7.45, 10.064, 5.862], ["Cu", 8.852, 5.693, 5.907], ["Cu", 6.378, 5.961, 6.034], ["Cu", 5.623, 1.732, 6.166], ["Cu", 3.221, 8.374, 6.582], ["Cu", 1.038, 1.763, 6.674], ["Cu", 3.35, 1.22, 6.699], ["Cu", 7.057, 3.57, 7.137], ["Cu", 8.217, 7.743, 7.232], ["Cu", 5.864, 8.674, 7.254], ["Cu", 4.785, 4.607, 7.336], ["Cu", 2.423, 3.677, 7.513], ["Cu", 2.768, 6.174, 7.702], ["Cu", 4.054, 10.365, 7.814], ["Cu", 6.867, 0.97, 8.064], ["Cu", 4.786, 2.424, 8.263], ["Cu", 8.155, 5.343, 8.313], ["Cu", 6.038, 6.531, 8.435], ["Cu", 7.204, 10.645, 8.537], ["Cu", 9.493, 9.342, 8.681], ["Cu", 4.042, 7.962, 8.777], ["Cu", 2.654, 1.5, 9.019], ["Cu", 8.207, 2.833, 9.154], ["Cu", 6.124, 4.195, 9.394], ["Cu", 7.295, 8.359, 9.569], ["Cu", 4.037, 5.552, 9.578], ["Cu", 1.822, 7.059, 9.67], ["Cu", 5.278, 9.771, 9.86], ["Cu", 0.626, 0.419, 10.04], ["Cu", 6.089, 1.804, 10.218], ["Cu", 3.943, 3.232, 10.355], ["Cu", 1.861, 4.619, 10.362], ["Cu", 7.336, 6.007, 10.601], ["Cu", 5.275, 7.376, 10.781], ["Cu", 8.563, 10.139, 10.863], ["Cu", 3.131, 8.795, 10.897], ["Cu", 3.968, 0.826, 11.061], ["Cu", 1.857, 2.228, 11.287], ["Cu", 7.371, 3.602, 11.446], ["Cu", 5.26, 4.991, 11.632], ["Cu", 3.118, 6.402, 11.721], ["Cu", 8.573, 7.807, 11.85], ["Cu", 6.506, 9.17, 11.958], ["Cu", 4.416, 10.559, 12.124], ["Cu", 7.347, 1.202, 12.267], ["Cu", 5.237, 2.61, 12.414], ["Cu", 3.107, 4.023, 12.548], ["Cu", 8.601, 5.403, 12.683], ["Cu", 6.504, 6.79, 12.868], ["Cu", 4.394, 8.184, 12.989], ["Cu", 2.271, 9.574, 13.091], ["Cu", 5.229, 0.22, 13.19], ["Cu", 3.134, 1.62, 13.367], ["Cu", 1.022, 3.006, 13.543], ["Cu", 6.509, 4.396, 13.699], ["Cu", 4.383, 5.801, 13.831], ["Cu", 2.27, 7.193, 13.954], ["Cu", 7.753, 8.582, 14.099], ["Cu", 5.662, 9.963, 14.231], ["Cu", 1.029, 0.62, 14.365], ["Cu", 6.497, 2.007, 14.507], ["Cu", 4.386, 3.409, 14.646], ["Cu", 2.272, 4.806, 14.799], ["Cu", 7.758, 6.192, 14.958], ["Cu", 5.65, 7.583, 15.098], ["Cu", 3.541, 8.972, 15.219], ["Cu", 9.022, 10.358, 15.34], ["Cu", 4.392, 1.019, 15.473], ["Cu", 2.285, 2.411, 15.628], ["Cu", 7.761, 3.799, 15.793], ["Cu", 5.649, 5.196, 15.931], ["Cu", 3.536, 6.593, 16.072], ["Cu", 9.016, 7.98, 16.207], ["Cu", 6.914, 9.366, 16.342]], "upper_crystal": {"fills_the_heights_above_A": 16.413, "vectors_A": [[7.5851, 0.0, 0.0], [2.5284, 10.727, 0.0], [-2.107, 1.3905, 0.1405]], "atoms_A": [["Cu", 4.386, -1.361, 16.342]]}}, "run_times": ["relaxations of the guest in the boundary's holes, on the learned potential PET-MAD (230 atoms): 795 s on 32 vCPUs (Intel Xeon).", "r²SCAN relaxation of the boundary with its guest, in our DFT code (230 atoms): 13 s on one H200.", "r²SCAN single points of the grains' perfect crystals, in our DFT code, 2 runs (1 atoms): 10 to 14 s each on one H200.", "r²SCAN relaxation of the clean boundary, in our DFT code (228 atoms): 11 s on one H200.", "relaxations of the guest in the perfect crystal's holes, on the learned potential PET-MAD (145 atoms): 98 s on 32 vCPUs (AMD EPYC).", "r²SCAN relaxation of the guest in the perfect crystal, in our DFT code, 2 runs (144 to 145 atoms): 13 to 19 s each on one H200.", "r²SCAN single point of the perfect supercell, in our DFT code (144 atoms): 45 s on 16 vCPUs (AMD EPYC).", "r²SCAN single point of the guest in the perfect crystal, in our DFT code (145 atoms): 86 s on one H200.", "r²SCAN single point of the perfect supercell, in our DFT code (144 atoms): 127 s on one H200.", "PBEsol relaxation of the bulk, in our DFT code (1 atoms): 6 s on 16 vCPUs (AMD EPYC).", "PBEsol single point of the guest in the perfect crystal, in our DFT code (145 atoms): 51 s on one H200.", "PBEsol single point of the perfect supercell, in our DFT code (144 atoms): 35 s on one H200.", "RPBE relaxation of the bulk, in our DFT code (1 atoms): 6 s on 16 vCPUs (AMD EPYC).", "RPBE single point of the guest in the perfect crystal, in our DFT code (145 atoms): 93 s on one H200.", "RPBE single point of the perfect supercell, in our DFT code (144 atoms): 41 s on one H200.", "r²SCAN single point of the bicrystal with its guests, in our DFT code (230 atoms): 84 s on one H200.", "PBEsol single point of the bicrystal with its guests, in our DFT code (230 atoms): 76 s on one H200.", "PBEsol single points of the grains' perfect crystals, in our DFT code (1 atoms): 10 s on one H200.", "RPBE single point of the bicrystal with its guests, in our DFT code (230 atoms): 81 s on one H200.", "RPBE single points of the grains' perfect crystals, in our DFT code (1 atoms): 10 s on one H200.", "r²SCAN single point of the bicrystal, in our DFT code (228 atoms): 74 s on one H200.", "PBEsol single point of the bicrystal, in our DFT code (228 atoms): 44 s on one H200.", "RPBE single point of the bicrystal, in our DFT code (228 atoms): 41 s on one H200.", "r²SCAN transmission in our DFT code, 2 runs (331 to 332 atoms): 204 to 224 s each on one H200.", "PBEsol transmission in our DFT code (332 atoms): 197 s on one H100.", "LAK transmission in our DFT code, 2 runs (331 to 332 atoms): 229 to 230 s each on one H200.", "PBEsol transmission in our DFT code (331 atoms): 165 s on one H200.", "r²SCAN relaxation of the boundary with its guests taken out again, in our DFT code (228 atoms): 19 s on one H100."]}